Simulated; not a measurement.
{"formula": "CuMnIn2Te4", "space_group": "I-42m", "property": "orbital make-up of the electronic states", "method": {"name": "r²SCAN+rVV10, with Löwdin's projections of the states", "program": "our DFT code", "known_error": "In our tests on 61 crystals, our DFT code and VASP agreed within 0.05 eV on a centre and 1 point on a share nine times in ten, but another choice of orbitals often changes a share by 10 to 60% of itself, and typically moves a centre by 0.1 eV, or by 0.3 for an early metal's d and 0.7 for a metal's p."}, "notes": ["Our DFT code projects the states on free atoms' orbitals, made orthogonal by Löwdin's method, and our own script averages over energy, so counts and shares are approximate.", "A shell's centre is the mean energy of the middle 80% of its filled states, over all its element's atoms, and its marks are the means around their 10% and 90% points. Its count includes its share of the bonds, so a formally empty shell has one too.", "Energies are from the Fermi level, and states are counted down to −12 eV, or −17 for In 5s, In 5p, Te 5s and Te 5p. A shell may have gaps between its marks, so its centre is a mean and needn't be a level. Weight in a distant band can pull a mark far out, and the centre too.", "Densities of states are of both spins, and are converged to about 5%, except beside narrow peaks and in dips. Those at the Fermi level are averaged over about 0.1 eV, so beside a steep edge they take in its tail.", "The rest of the states lies in shells that aren't named, such as most elements' outer s, or in no orbital, as between the atoms. Most metals' empty p shells aren't projected on, so their neighbours' counts and shares take in part of that weight.", "These states are calculated without spin–orbit coupling, which would split In 5p and Te 5p.", "The remaining notes are on the crystal's structure and ground state.", "r²SCAN+rVV10 can give a metal moments that are too large, or that the real one lacks, and can choose the wrong order."], "structure": {"cell": {"a": 6.385, "c": 12.555}, "sites": [["Cu", "2a", 0, 0, 0], ["Mn", "2b", 0, 0, 0.5], ["In", "4d", 0, 0.5, 0.25], ["Te", "8i", 0.2425, 0.2425, 0.109]], "relaxed_in": "r²SCAN+rVV10", "starting_structure": "a calculated one from the Alexandria database"}, "values": {"filled_shells": {"Cu 3d": {"electrons_per_atom": 9.8, "centre_eV": -3.09, "lower_mark_eV": -4.3, "upper_mark_eV": -2.0}, "Mn 3d": {"electrons_per_atom": 5.4, "centre_eV": -4.03, "lower_mark_eV": -4.9, "upper_mark_eV": -2.1}, "In 5s": {"electrons_per_atom": 1.3, "centre_eV": -6.36, "lower_mark_eV": -10.8, "upper_mark_eV": -1.3}, "In 5p": {"electrons_per_atom": 1.6, "centre_eV": null, "lower_mark_eV": null, "upper_mark_eV": -2.4}, "Te 5s": {"electrons_per_atom": 1.7, "centre_eV": -12.44, "lower_mark_eV": -13.0, "upper_mark_eV": -9.6}, "Te 5p": {"electrons_per_atom": 4.5, "centre_eV": -4.0, "lower_mark_eV": -6.2, "upper_mark_eV": -2.0}}, "states_at_the_fermi_level_per_eV_per_atom": 0.41, "mean_states_per_eV_per_atom_in_ranges_from_the_fermi_level": {"−1.5 to 0 eV": 0.12, "−0.3 to 0 eV": 0.31, "0 to 0.3 eV": 0.39, "0 to 1.5 eV": 0.6}, "shares_at_the_fermi_level_percent": {"Te 5p": 30, "In 5s": 27, "Mn 3d": 24, "In 5p": 7, "Te 5s": 4, "Cu 3d": 2, "the rest": 6}, "states_at_the_fermi_level_per_eV_per_atom_of_its_element": {"Cu 3d": 0.055, "Mn 3d": 0.79, "In 5s": 0.45, "In 5p": 0.12, "Te 5s": 0.032, "Te 5p": 0.25}}, "ground_state": {"method": "r²SCAN+rVV10", "program": "our DFT code", "energy_above_hull_meV_per_atom": 104, "magnetic_order": "ferromagnetic"}, "notes_on_the_results": {"notes": ["Part of In 5p lies far down, among the s bands, which pull its lower mark down to −12.5 eV, and can pull its centre too, which comes out at −5.56 eV, so neither is given as a value.", "Within 1.5 eV of the Fermi level the density of states, per eV and atom and averaged over about 0.1 eV, is highest (1.00) at +0.85 eV. It stays above half of that from +0.63 to +1.23 eV. Within 1.5 eV of the Fermi level it is lowest (0.003) at −0.90 eV."]}, "run_times": {"this_property": ["Our DFT code, r²SCAN+rVV10 single point with density of states, 2 runs (8 atoms, 12×12×12 k-mesh for the density of states, spin-polarised): 1.8 min (6×6×6 k-mesh) and 2.5 min (10×10×10 k-mesh) on 16 vCPUs (AMD EPYC)."]}}